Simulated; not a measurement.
{"formula": "AcRhPO", "space_group": "P4/nmm", "property": "Bader charges", "method": {"name": "r²SCAN, with Bader's analysis of the density", "program": "our DFT code", "known_error": "In our tests on over 100 crystals, our DFT code's and VASP's mean charges of an element differed by 0.01 e in the median, and by about 0.3 e at most, in perchlorates, where our DFT code's match a calculation with all the electrons."}, "notes": ["A Bader charge is not an oxidation state: in a salt it's usually smaller, and in an alloy it also counts how the atoms share the space.", "Our own script averages the atoms' charges, and gives any maximum of the density on a bond between two like atoms of a non-metal or metalloid to those atoms.", "Electrons between the atoms, as in an electride, count as an atom's unless the density has a maximum there.", "The values leave out spin–orbit coupling.", "The remaining notes are on the crystal's structure and ground state.", "The magnetic orders were compared without spin–orbit coupling, which is strong on Rh, and can change which is lowest."], "caution": "The crystal's structure or ground state is in some doubt; see the notes after the results.", "values": {"mean_charges_e": {"Ac": 2.14, "Rh": -0.21, "P": -0.49, "O": -1.44}, "mean_basin_volumes_Å3": {"Ac": 22.4, "Rh": 17.8, "P": 20.6, "O": 14.1}}, "structure": {"origin_choice": 2, "cell": {"a": 4.117, "c": 8.837}, "sites": [["Ac", "2c", 0.25, 0.25, 0.3503], ["Rh", "2a", 0.75, 0.25, 0], ["P", "2c", 0.25, 0.25, 0.8688], ["O", "2b", 0.75, 0.25, 0.5]], "relaxed_in": "r²SCAN", "starting_structure": "a calculated one from the Alexandria database"}, "ground_state": {"method": "r²SCAN", "program": "our DFT code", "energy_above_hull_meV_per_atom": 0, "magnetic_order": "ferromagnetic", "kind_of_order_is_decided_in_this_method": false}, "notes_on_the_results": {"notes": ["The remaining notes are on the crystal's structure and ground state.", "The magnetic order is undecided, since the lowest states are too close to rank with confidence. DFT often gives a metal weak moments that the real one lacks, so this one's may not be real."]}, "run_times": {"this_property": ["Our DFT code, r²SCAN single point with Bader charges (8 atoms, 576 k-points, spin-polarised): 49 s on 4 vCPUs (Intel Xeon)."]}}